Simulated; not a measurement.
{"film": "amorphous Si₂N₂O", "gas": "HF", "bond": "Si–O", "reaction": "Si–O + HF → Si–F + H–O", "method": "Plane-wave PAW DFT in VASP 6.6.1, at Γ, in fixed periodic cells with one molecule and no spin. The learned potential PET-MAD, with D3(BJ), proposed paths from each bond's roomiest sides, chose the bonds that DFT repeats, and chose the optimiser's steps. r²SCAN+rVV10 converged every minimum and saddle on its own forces at 400 eV, and relaxed down both sides of each saddle. Vibrations, and the energies that an outcome or a doubt quotes, are also at those settings. The other energies are single points at those structures, at 600 eV and with harder PAW datasets for most non-metals, in r²SCAN+rVV10, r²SCAN, rev-vdW-DF2 and PBE0-D3(BJ), of which the last three may prefer other structures. The top and the products were also tried as a triplet and with opposed spins, in r²SCAN+rVV10.", "cells": "The film is modelled by 6 periodic cells, with no surface, which were chosen from 32 for a low energy, a wide gap and few dangling bonds. First the learned potential PET-MAD-S 1.6 quenched 1 from the melt at a median of about 60 K/ps, with springs to keep hot anions from pairing; learned NEP potentials quenched 5 from the melt at a median of about 4 K/ps and a chosen density, with springs against gas molecules, and the learned PET-MAD-S 1.6 annealed those. r²SCAN, in an earlier build of our DFT code, then aged each by keeping whichever of over 100 local disturbances lowered it, and r²SCAN+rVV10 relaxed it to zero stress. This record uses 3 of them, with their atoms relaxed again in VASP.", "atoms_in_a_cell": {"N": 44, "O": 22, "Si": 44}, "check_against_measurements": "These reactions missed our check against the literature, which is thin, and covers only H₂O and H₂ at Si–O, Ge–O, Si–Si and Si–N. With zero-point energies, r²SCAN+rVV10's lowest energies of reaction were 0.5 to 1.6 eV under four measured enthalpies, in silica, a sodium silicate and amorphous silicon, with one sign right. That mean error of 1.1 eV, or 530% of their size, misses both our first mark of 35% and the looser 0.3 eV that replaced it. Looking afterwards, we found each measured value between our lowest and typical ones, so these quickly made cells' most strained bonds are probably weaker than those that such measurements see. Only two of three measured orders were right, as H₂ came out harder to free from silicon than from its nitride. Two barriers met their mark of 25% on average, which says little: H₂'s release from silicon was 36% too high, and SiO₂'s typical barrier for H₂O matched a value that a model only extrapolates from the growth of cracks.", "known_errors": "In 14 such reactions of small molecules, all four functionals put the top too low against CCSD(T), by 0.16 to 0.23 eV on average (12 to 18%). So their agreement doesn't bound the error, and a rate may be 10³ to 10⁴ times too high at 25 °C, though tunnelling would raise the true one. Their energies of reaction were 0.03 to 0.05 eV off (4 to 8%). At 26 bonds in films, none of them a sulphide or selenide, our second DFT code agreed in r²SCAN+rVV10 to about 0.01 eV (1 to 2%). So did a 2×2×2 mesh, but for In₂O₃ and silicon's Si–Si, where it was 0.05 to 0.08 eV higher (3 to 13%). The search can miss the molecule's lowest pose near a bond, which leaves a barrier too low. The rest is by the learned potential. In a cell twice as wide, tops moved by 0.05 eV on average (3%) and products by 0.08 eV (13%), mostly down. The choice of random bonds leaves a typical value unsure by about 0.2 eV (11% of a top, and 27% of an energy of reaction), and a lowest value depends on these cells' few most strained bonds. In eight cases of silicon's compounds with no metal, a search with twice the effort moved no lowest or median top or energy of reaction by over 0.07 eV (7% of their mean size).", "definitions": "The molecule H–Y splits across one of the film's bonds M–X, to give M–Y and X–H. Here M is Si, X is O, and Y is the molecule's F. Energies over the free gas include the strain of making room in a cell of fixed volume, which a surface would spare, and which can outweigh the bonds' own energies in a dense film or for a large molecule. The molecule reacts alone, inside the film. A second molecule, a surface, a charge or a radical can lower the barrier greatly. Other reactions, as where H goes to an atom that isn't bonded to M, weren't searched, and may be easier or end lower. These products too may lie lower once they have moved further apart. The top is the path's highest saddle, and the barrier counts from the lowest minimum found before it, which is usually the intact molecule near the bond or bound to M. Its way through the film to that minimum isn't included, and may be the slower step. The potential also proposed other forms of the molecule and of the products near the path's two ends, and the ways between those and the path weren't followed. The energy of reaction is that of the products' lowest form found. Where the film relaxed lower once the gas was taken away, energies count from that. Rates are for one bond, by harmonic transition-state theory, with no tunnelling or back reaction. Only the molecule, M, X and X's own H vibrate, none more softly than 60 cm⁻¹. A prefactor goes with the barrier as given, and so holds the zero-point term. The rate at 1 bar is the rate once there times the chance that a molecule is there, in equilibrium with an ideal gas, and free energies have each gas at 1 bar. The film needn't last at these temperatures.", "search": "The cells have 133 such bonds. The potential searched 24 at random, and 24 more whose tops or products were their cell's lowest in a quicker look at the rest. At the random ones it found a saddle at 20, the molecule splitting at another bond first at 2 and products that didn't last at 2. Those counts aren't DFT's.", "summary_eV": {"the lowest top over the free gas": {"r²SCAN+rVV10": 0.01, "r²SCAN": 0.21, "rev-vdW-DF2": 0.09, "PBE0-D3(BJ)": 0.17, "note": "Of the 7 bonds studied, the molecule splits at another bond first at 2. M and X stay bonded."}, "the barrier at the bond with the lowest top": {"r²SCAN+rVV10": 0.63, "r²SCAN": 0.62, "rev-vdW-DF2": 0.61, "PBE0-D3(BJ)": 0.64, "note": "Of the 7 bonds studied, the molecule splits at another bond first at 2. M and X stay bonded."}, "the lowest energy of reaction": {"r²SCAN+rVV10": -1.38, "r²SCAN": -1.19, "rev-vdW-DF2": -1.1, "PBE0-D3(BJ)": -1.26}, "a typical top over the free gas": {"r²SCAN+rVV10": 1.51, "r²SCAN": 1.73, "rev-vdW-DF2": 1.53, "PBE0-D3(BJ)": 1.68, "note": "It's over 3 bonds. M and X stay bonded at 3 of them. A doubt at one of them: The path's stretches weren't all joined by saddles' own descents, so it may have a further hump."}, "a typical barrier": {"r²SCAN+rVV10": 1.72, "r²SCAN": 1.72, "rev-vdW-DF2": 1.59, "PBE0-D3(BJ)": 1.73, "note": "It's over 3 bonds. M and X stay bonded at 3 of them. A doubt at one of them: The path's stretches weren't all joined by saddles' own descents, so it may have a further hump."}, "a typical energy of reaction": {"r²SCAN+rVV10": 1.05, "r²SCAN": 1.27, "rev-vdW-DF2": 1.06, "PBE0-D3(BJ)": 1.21, "note": "It's over 3 bonds. M and X stay bonded at 3 of them."}}, "methods_agree_on": {"the sign of the lowest energy of reaction": true, "the sign of a typical energy of reaction": true, "the order of the bonds' tops": true, "the order of their energies of reaction": true}, "bonds": [{"cell": 1, "atoms_M_and_X": [68, 62], "chosen_for": "being typical", "outcome": "The path has 2 saddles. The barrier counts from another minimum of the molecule's, which lies 0.21 eV under the path's start. M and X stay bonded in the products.", "over_the_free_gas_and_the_bare_film_eV": {"before the top": {"r²SCAN+rVV10": -0.43, "r²SCAN": -0.22, "rev-vdW-DF2": -0.29, "PBE0-D3(BJ)": -0.24}, "top": {"r²SCAN+rVV10": 1.31, "r²SCAN": 1.51, "rev-vdW-DF2": 1.36, "PBE0-D3(BJ)": 1.45}, "products": {"r²SCAN+rVV10": 0.83, "r²SCAN": 1.05, "rev-vdW-DF2": 0.82, "PBE0-D3(BJ)": 1.02}}, "barrier_eV": {"r²SCAN+rVV10": 1.74, "r²SCAN": 1.73, "rev-vdW-DF2": 1.65, "PBE0-D3(BJ)": 1.69}, "r²SCAN+rVV10": {"zero-point_energies_to_add_eV": {"before the top": 0.08, "top": 0.01, "products": 0.09}, "top's_imaginary_wavenumber_with_the_rest_of_the_film_held_per_cm": 333, "each_step's_start,_saddle_and_end_over_the_path's_start,_at_the_search's_settings,_eV": [[0.0, 1.49, 0.36], [0.36, 1.16, 1.03]], "bare_film": {"M's_neighbours_Å": "O 1.60, O 1.61, O 1.61, N 1.70", "X's_neighbours_Å": "Si 1.61, Si 1.64", "angles_at_X_from_M_degrees": [122], "distances_Å": {"M–X": 1.61}, "Bader_charges": {"M": 3.23, "X": -1.64}, "gap_at_Γ_eV": {"r²SCAN+rVV10": 4.11, "PBE0-D3(BJ)": 5.91}}, "before the top": {"distances_Å": {"M–X": 1.61, "M–Y": 3.0, "Y–H": 0.98, "X–H": 4.22}, "Bader_charges": {"M": 3.23, "X": -1.64, "Y": -0.81, "H": 0.72}, "Y's_neighbours_Å": "H 0.98", "gap_at_Γ_eV": {"r²SCAN+rVV10": 4.17, "PBE0-D3(BJ)": 5.96}}, "top": {"distances_Å": {"M–X": 1.67, "M–Y": 2.64, "Y–H": 1.31, "X–H": 1.14}, "Bader_charges": {"M": 3.2, "X": -1.57, "Y": -0.82, "H": 0.66}, "other_bonds_changed": {"made": {"Si–F(Y)": 1}}, "gap_at_Γ_eV": {"r²SCAN+rVV10": 4.2, "PBE0-D3(BJ)": 6.01}}, "products": {"distances_Å": {"M–X": 1.74, "M–Y": 1.76, "Y–H": 2.75, "X–H": 1.0}, "Bader_charges": {"M": 3.22, "X": -1.54, "Y": -0.88, "H": 0.65}, "Y's_neighbours_Å": "Si 1.76", "gap_at_Γ_eV": {"r²SCAN+rVV10": 4.19, "PBE0-D3(BJ)": 5.98}}, "atoms_about_M_at_the_top_Å": "Si(M) 0.00 0.00 0.00; O -1.48 -0.64 -0.01; O 0.58 1.49 -0.30; N 1.09 -1.06 -0.68; O(X) 0.04 0.23 1.65; H(H) -0.73 1.07 1.55; F(Y) -1.40 2.02 0.97; Si 1.86 -0.13 -1.98; Si 1.34 -2.66 -0.01; N 0.51 0.55 -2.90; Si -0.05 3.04 -0.12; Si -2.62 -1.18 1.04; Si 1.07 0.94 2.79; N -1.03 2.87 -1.67; N -2.29 -1.06 2.73; N 1.96 2.33 2.24; N 2.27 -0.20 3.07; N -0.43 1.28 3.65; Si -1.81 0.20 3.85; N 0.01 4.05 1.47; O -3.36 3.39 -0.39", "rates": {"25 °C": {"log10_prefactor_per_s": 13.5, "log10_rate_once_there_per_s": -15.9, "log10_rate_at_1_bar_per_s": -16.9, "its_range_over_the_methods": [-20.2, -16.9], "free_energy_of_reaction_eV": 1.34}, "400 °C": {"log10_prefactor_per_s": 12.9, "log10_rate_once_there_per_s": -0.1, "log10_rate_at_1_bar_per_s": -4.7, "its_range_over_the_methods": [-6.2, -4.7], "free_energy_of_reaction_eV": 1.92}, "900 °C": {"log10_prefactor_per_s": 12.7, "log10_rate_once_there_per_s": 5.2, "log10_rate_at_1_bar_per_s": -0.5, "its_range_over_the_methods": [-1.3, -0.5], "free_energy_of_reaction_eV": 2.67}}}}, {"cell": 1, "atoms_M_and_X": [69, 62], "chosen_for": "being typical", "outcome": "The path has 2 saddles. The barrier counts from another minimum of the molecule's, which lies 0.00 eV over the path's start. M and X stay bonded in the products.", "over_the_free_gas_and_the_bare_film_eV": {"before the top": {"r²SCAN+rVV10": -0.07, "r²SCAN": 0.13, "rev-vdW-DF2": 0.1, "PBE0-D3(BJ)": 0.09}, "top": {"r²SCAN+rVV10": 1.5, "r²SCAN": 1.73, "rev-vdW-DF2": 1.46, "PBE0-D3(BJ)": 1.71}, "products": {"r²SCAN+rVV10": 1.11, "r²SCAN": 1.33, "rev-vdW-DF2": 1.13, "PBE0-D3(BJ)": 1.28}}, "barrier_eV": {"r²SCAN+rVV10": 1.57, "r²SCAN": 1.6, "rev-vdW-DF2": 1.36, "PBE0-D3(BJ)": 1.62}, "r²SCAN+rVV10": {"zero-point_energies_to_add_eV": {"before the top": 0.08, "top": 0.08, "products": 0.12}, "top's_imaginary_wavenumber_with_the_rest_of_the_film_held_per_cm": 57, "each_step's_start,_saddle_and_end_over_the_path's_start,_at_the_search's_settings,_eV": [[0.0, 1.5, 1.21], [1.21, 1.51, 1.14]], "bare_film": {"M's_neighbours_Å": "O 1.64, N 1.70, N 1.78, N 1.78", "X's_neighbours_Å": "Si 1.61, Si 1.64", "angles_at_X_from_M_degrees": [122], "distances_Å": {"M–X": 1.64}, "Bader_charges": {"M": 3.11, "X": -1.64}, "gap_at_Γ_eV": {"r²SCAN+rVV10": 4.11, "PBE0-D3(BJ)": 5.91}}, "before the top": {"distances_Å": {"M–X": 1.64, "M–Y": 3.93, "Y–H": 0.98, "X–H": 3.13}, "Bader_charges": {"M": 3.11, "X": -1.64, "Y": -0.8, "H": 0.69}, "Y's_neighbours_Å": "H 0.98", "gap_at_Γ_eV": {"r²SCAN+rVV10": 4.12, "PBE0-D3(BJ)": 5.91}}, "top": {"distances_Å": {"M–X": 1.81, "M–Y": 2.19, "Y–H": 3.53, "X–H": 1.0}, "Bader_charges": {"M": 3.09, "X": -1.55, "Y": -0.85, "H": 0.66}, "other_bonds_changed": {"made": {"Si–F(Y)": 1}}, "gap_at_Γ_eV": {"r²SCAN+rVV10": 4.01, "PBE0-D3(BJ)": 5.79}}, "products": {"distances_Å": {"M–X": 1.9, "M–Y": 1.8, "Y–H": 3.18, "X–H": 1.0}, "Bader_charges": {"M": 3.12, "X": -1.53, "Y": -0.88, "H": 0.65}, "Y's_neighbours_Å": "Si 1.80, Si 2.05", "other_bonds_changed": {"made": {"Si–F(Y)": 1}}, "gap_at_Γ_eV": {"r²SCAN+rVV10": 4.09, "PBE0-D3(BJ)": 5.87}}, "atoms_about_M_at_the_top_Å": "Si(M) 0.00 0.00 0.00; N 1.18 -1.03 0.65; N 0.76 1.52 -0.35; O(X) -0.84 -1.36 -0.85; N -1.61 0.35 0.83; F(Y) 1.21 -0.23 -1.81; H(H) -1.58 -1.82 -0.36; O -1.16 0.67 -2.34; Si -0.12 2.88 0.12; Si -1.25 -0.93 -2.45; Si 2.33 1.44 -1.12; Si 1.42 -2.75 0.29; Si -2.98 -0.67 1.20; O 3.30 0.26 -0.52; N -0.24 -1.92 -3.37; N -3.45 -1.99 0.12; O -2.75 -1.46 -2.49; N 2.59 2.06 -2.73; Si 0.14 -3.47 -2.62; O 1.50 0.35 -4.39; Si -3.92 -2.07 -1.55; Si 0.61 -1.00 -4.61", "rates": {"25 °C": {"log10_prefactor_per_s": 12.3, "log10_rate_once_there_per_s": -14.2, "log10_rate_at_1_bar_per_s": -21.3, "its_range_over_the_methods": [-25.1, -20.6], "free_energy_of_reaction_eV": 1.66}, "400 °C": {"log10_prefactor_per_s": 12.4, "log10_rate_once_there_per_s": 0.6, "log10_rate_at_1_bar_per_s": -6.7, "its_range_over_the_methods": [-8.4, -6.4], "free_energy_of_reaction_eV": 2.27}, "900 °C": {"log10_prefactor_per_s": 12.4, "log10_rate_once_there_per_s": 5.7, "log10_rate_at_1_bar_per_s": -1.6, "its_range_over_the_methods": [-2.6, -1.4], "free_energy_of_reaction_eV": 3.06}}}, "doubts": ["Some of these results are doubtful; see the notes after them."], "notes_on_the_results": {"doubts": ["The path's stretches weren't all joined by saddles' own descents, so it may have a further hump."]}}, {"cell": 1, "atoms_M_and_X": [74, 60], "chosen_for": "a low top", "outcome": "The path has one saddle. M and X stay bonded in the products.", "over_the_free_gas_and_the_bare_film_eV": {"before the top": {"r²SCAN+rVV10": -0.61, "r²SCAN": -0.42, "rev-vdW-DF2": -0.52, "PBE0-D3(BJ)": -0.48}, "top": {"r²SCAN+rVV10": 0.28, "r²SCAN": 0.47, "rev-vdW-DF2": 0.38, "PBE0-D3(BJ)": 0.42}, "products": {"r²SCAN+rVV10": -0.76, "r²SCAN": -0.58, "rev-vdW-DF2": -0.57, "PBE0-D3(BJ)": -0.64}}, "barrier_eV": {"r²SCAN+rVV10": 0.89, "r²SCAN": 0.89, "rev-vdW-DF2": 0.91, "PBE0-D3(BJ)": 0.9}, "r²SCAN+rVV10": {"zero-point_energies_to_add_eV": {"before the top": 0.07, "top": -0.01, "products": 0.12}, "top's_imaginary_wavenumber_with_the_rest_of_the_film_held_per_cm": 538, "bare_film": {"M's_neighbours_Å": "O 1.62, O 1.63, O 1.63, N 1.75", "X's_neighbours_Å": "Si 1.63, Si 1.65", "angles_at_X_from_M_degrees": [122], "distances_Å": {"M–X": 1.63}, "Bader_charges": {"M": 3.19, "X": -1.63}, "gap_at_Γ_eV": {"r²SCAN+rVV10": 4.11, "PBE0-D3(BJ)": 5.91}}, "before the top": {"distances_Å": {"M–X": 1.63, "M–Y": 3.27, "Y–H": 0.95, "X–H": 3.43}, "Bader_charges": {"M": 3.19, "X": -1.62, "Y": -0.8, "H": 0.76}, "Y's_neighbours_Å": "H 0.95", "gap_at_Γ_eV": {"r²SCAN+rVV10": 4.12, "PBE0-D3(BJ)": 5.92}}, "top": {"distances_Å": {"M–X": 1.75, "M–Y": 1.96, "Y–H": 1.08, "X–H": 1.34}, "Bader_charges": {"M": 3.21, "X": -1.58, "Y": -0.8, "H": 0.71}, "gap_at_Γ_eV": {"r²SCAN+rVV10": 4.11, "PBE0-D3(BJ)": 5.9}}, "products": {"distances_Å": {"M–X": 1.94, "M–Y": 1.63, "Y–H": 2.13, "X–H": 0.99}, "Bader_charges": {"M": 3.23, "X": -1.52, "Y": -0.85, "H": 0.68}, "Y's_neighbours_Å": "Si 1.63", "gap_at_Γ_eV": {"r²SCAN+rVV10": 4.09, "PBE0-D3(BJ)": 5.88}}, "atoms_about_M_at_the_top_Å": "Si(M) 0.00 0.00 0.00; O -0.94 -0.39 -1.28; O -1.11 -0.37 1.15; O(X) 1.33 -0.23 1.11; N 0.39 1.63 -0.60; F(Y) 1.10 -1.48 -0.65; H(H) 1.64 -1.21 0.25; Si 1.26 1.28 -2.09; Si -2.35 0.70 1.27; Si -2.53 -0.66 -1.29; Si 1.28 -0.34 2.75; N 2.76 0.51 -1.79; N -0.01 0.61 3.40; O 3.70 -1.49 0.14; N 1.09 -1.92 3.44; Si 3.88 -0.69 -1.26; N 2.93 -0.24 3.29", "rates": {"25 °C": {"log10_prefactor_per_s": 13.6, "log10_rate_once_there_per_s": -1.5, "log10_rate_at_1_bar_per_s": -1.5, "its_range_over_the_methods": [-2.1, -1.5], "free_energy_of_reaction_eV": -0.23}, "400 °C": {"log10_prefactor_per_s": 12.9, "log10_rate_once_there_per_s": 6.2, "log10_rate_at_1_bar_per_s": 3.6, "its_range_over_the_methods": [2.1, 3.6], "free_energy_of_reaction_eV": 0.36}, "900 °C": {"log10_prefactor_per_s": 12.6, "log10_rate_once_there_per_s": 8.8, "log10_rate_at_1_bar_per_s": 4.5, "its_range_over_the_methods": [3.7, 4.5], "free_energy_of_reaction_eV": 1.11}}}}, {"cell": 1, "atoms_M_and_X": [74, 63], "chosen_for": "a low top", "outcome": "The path has one saddle. The barrier counts from another minimum of the molecule's, which lies 0.05 eV under the path's start. M and X stay bonded in the products.", "over_the_free_gas_and_the_bare_film_eV": {"before the top": {"r²SCAN+rVV10": -0.61, "r²SCAN": -0.42, "rev-vdW-DF2": -0.53, "PBE0-D3(BJ)": -0.48}, "top": {"r²SCAN+rVV10": 0.01, "r²SCAN": 0.21, "rev-vdW-DF2": 0.09, "PBE0-D3(BJ)": 0.17}, "products": {"r²SCAN+rVV10": -1.1, "r²SCAN": -0.91, "rev-vdW-DF2": -0.89, "PBE0-D3(BJ)": -0.99}}, "barrier_eV": {"r²SCAN+rVV10": 0.63, "r²SCAN": 0.62, "rev-vdW-DF2": 0.61, "PBE0-D3(BJ)": 0.64}, "r²SCAN+rVV10": {"zero-point_energies_to_add_eV": {"before the top": 0.07, "top": -0.01, "products": 0.12}, "top's_imaginary_wavenumber_with_the_rest_of_the_film_held_per_cm": 437, "bare_film": {"M's_neighbours_Å": "O 1.62, O 1.63, O 1.63, N 1.75", "X's_neighbours_Å": "Si 1.63, Si 1.67", "angles_at_X_from_M_degrees": [120], "distances_Å": {"M–X": 1.63}, "Bader_charges": {"M": 3.19, "X": -1.62}, "gap_at_Γ_eV": {"r²SCAN+rVV10": 4.11, "PBE0-D3(BJ)": 5.91}}, "before the top": {"distances_Å": {"M–X": 1.63, "M–Y": 3.26, "Y–H": 0.95, "X–H": 2.85}, "Bader_charges": {"M": 3.19, "X": -1.62, "Y": -0.8, "H": 0.75}, "Y's_neighbours_Å": "H 0.95", "gap_at_Γ_eV": {"r²SCAN+rVV10": 4.12, "PBE0-D3(BJ)": 5.92}}, "top": {"distances_Å": {"M–X": 1.73, "M–Y": 2.07, "Y–H": 1.08, "X–H": 1.3}, "Bader_charges": {"M": 3.2, "X": -1.59, "Y": -0.79, "H": 0.71}, "gap_at_Γ_eV": {"r²SCAN+rVV10": 4.17, "PBE0-D3(BJ)": 5.96}}, "products": {"distances_Å": {"M–X": 1.9, "M–Y": 1.63, "Y–H": 2.33, "X–H": 0.99}, "Bader_charges": {"M": 3.24, "X": -1.56, "Y": -0.85, "H": 0.68}, "Y's_neighbours_Å": "Si 1.63", "gap_at_Γ_eV": {"r²SCAN+rVV10": 4.21, "PBE0-D3(BJ)": 6.0}}, "atoms_about_M_at_the_top_Å": "Si(M) 0.00 0.00 0.00; O 1.27 -0.20 1.02; O -1.19 -0.38 1.06; O(X) -0.97 -0.55 -1.33; N 0.25 1.60 -0.70; F(Y) 0.93 -1.55 -1.01; H(H) -0.03 -1.43 -1.51; Si 1.17 1.25 -2.17; Si -2.43 0.69 1.19; Si 1.21 -0.37 2.62; Si -2.61 -0.71 -1.37; N 2.66 0.50 -1.87; O 0.40 0.40 -3.33; N -3.41 0.27 -0.17; N -2.73 -2.39 -1.34; O 3.61 -1.52 0.07; Si 3.75 -0.72 -1.31; N -3.14 -0.08 -2.89", "rates": {"25 °C": {"log10_prefactor_per_s": 13.6, "log10_rate_once_there_per_s": 3.0, "log10_rate_at_1_bar_per_s": 3.0, "its_range_over_the_methods": [2.4, 3.2], "free_energy_of_reaction_eV": -0.56}, "400 °C": {"log10_prefactor_per_s": 12.9, "log10_rate_once_there_per_s": 8.2, "log10_rate_at_1_bar_per_s": 5.6, "its_range_over_the_methods": [4.2, 5.6], "free_energy_of_reaction_eV": 0.03}, "900 °C": {"log10_prefactor_per_s": 12.6, "log10_rate_once_there_per_s": 9.9, "log10_rate_at_1_bar_per_s": 5.7, "its_range_over_the_methods": [4.9, 5.7], "free_energy_of_reaction_eV": 0.79}}}}, {"cell": 2, "atoms_M_and_X": [74, 62], "chosen_for": "a low top", "outcome": "By DFT, the molecule splits at another bond first, so only these products are given, as DFT relaxed them from the potential's. M and X stay bonded in the products.", "over_the_free_gas_and_the_bare_film_eV": {"products": {"r²SCAN+rVV10": -0.94, "r²SCAN": -0.75, "rev-vdW-DF2": -0.74, "PBE0-D3(BJ)": -0.81}}, "r²SCAN+rVV10": {"zero-point_energies_to_add_eV": {"products": 0.11}, "bare_film": {"M's_neighbours_Å": "O 1.62, O 1.65, N 1.71, N 1.76", "X's_neighbours_Å": "Si 1.62, Si 1.78", "angles_at_X_from_M_degrees": [94], "distances_Å": {"M–X": 1.62}, "Bader_charges": {"M": 3.16, "X": -1.6}, "gap_at_Γ_eV": {"r²SCAN+rVV10": 3.6, "PBE0-D3(BJ)": 5.38}}, "products": {"distances_Å": {"M–X": 1.74, "M–Y": 2.07, "Y–H": 2.11, "X–H": 0.97}, "Bader_charges": {"M": 3.16, "X": -1.46, "Y": -0.89, "H": 0.66}, "Y's_neighbours_Å": "Si 1.81, Si 2.07", "other_bonds_changed": {"made": {"Si–F(Y)": 1}}, "gap_at_Γ_eV": {"r²SCAN+rVV10": 3.92, "PBE0-D3(BJ)": 5.72}}, "atoms_about_M_in_the_products_Å": "Si(M) 0.00 0.00 0.00; O -0.03 -1.46 0.80; N 1.70 0.24 -0.22; O(X) 0.09 0.85 1.52; N -1.07 -0.07 -1.38; F(Y) -0.48 1.95 -0.48; H(H) -0.34 1.71 1.62; Si 2.07 1.07 1.31; Si -1.72 1.60 -1.75; Si -1.35 -1.58 -2.13; O -2.95 1.51 -0.68; N 1.82 2.88 1.37; N 2.35 0.34 2.83; N 1.21 3.77 -1.45; N -1.43 3.32 -2.23; Si -0.44 4.32 -1.30; O -0.85 4.48 0.30; N -1.84 3.85 2.90", "rates": {"25 °C": {"free_energy_of_reaction_eV": -0.41}, "400 °C": {"free_energy_of_reaction_eV": 0.17}, "900 °C": {"free_energy_of_reaction_eV": 0.91}}}}, {"cell": 3, "atoms_M_and_X": [71, 51], "chosen_for": "being typical", "outcome": "The path has one saddle. The products' lowest form is 0.19 eV under the path's own end. M and X stay bonded in the products.", "over_the_free_gas_and_the_bare_film_eV": {"before the top": {"r²SCAN+rVV10": -0.11, "r²SCAN": 0.09, "rev-vdW-DF2": 0.02, "PBE0-D3(BJ)": -0.02}, "top": {"r²SCAN+rVV10": 1.73, "r²SCAN": 1.94, "rev-vdW-DF2": 1.77, "PBE0-D3(BJ)": 1.87}, "products": {"r²SCAN+rVV10": 1.21, "r²SCAN": 1.42, "rev-vdW-DF2": 1.25, "PBE0-D3(BJ)": 1.33}}, "barrier_eV": {"r²SCAN+rVV10": 1.84, "r²SCAN": 1.85, "rev-vdW-DF2": 1.76, "PBE0-D3(BJ)": 1.89}, "r²SCAN+rVV10": {"zero-point_energies_to_add_eV": {"before the top": 0.08, "top": 0.04, "products": 0.06}, "top's_imaginary_wavenumber_with_the_rest_of_the_film_held_per_cm": 430, "bare_film": {"M's_neighbours_Å": "O 1.64, N 1.69, N 1.72, N 1.75", "X's_neighbours_Å": "Si 1.61, Si 1.64", "angles_at_X_from_M_degrees": [114], "distances_Å": {"M–X": 1.64}, "Bader_charges": {"M": 3.15, "X": -1.63}, "gap_at_Γ_eV": {"r²SCAN+rVV10": 3.21, "PBE0-D3(BJ)": 4.96}}, "before the top": {"distances_Å": {"M–X": 1.64, "M–Y": 3.16, "Y–H": 0.98, "X–H": 2.65}, "Bader_charges": {"M": 3.15, "X": -1.63, "Y": -0.81, "H": 0.75}, "Y's_neighbours_Å": "H 0.98", "gap_at_Γ_eV": {"r²SCAN+rVV10": 3.3, "PBE0-D3(BJ)": 5.05}}, "top": {"distances_Å": {"M–X": 1.82, "M–Y": 1.91, "Y–H": 1.37, "X–H": 1.06}, "Bader_charges": {"M": 3.14, "X": -1.56, "Y": -0.82, "H": 0.69}, "gap_at_Γ_eV": {"r²SCAN+rVV10": 3.23, "PBE0-D3(BJ)": 4.98}}, "products": {"distances_Å": {"M–X": 1.84, "M–Y": 1.73, "Y–H": 3.22, "X–H": 1.07}, "Bader_charges": {"M": 3.17, "X": -1.58, "Y": -0.86, "H": 0.68}, "Y's_neighbours_Å": "Si 1.73", "gap_at_Γ_eV": {"r²SCAN+rVV10": 3.27, "PBE0-D3(BJ)": 5.03}}, "atoms_about_M_at_the_top_Å": "Si(M) 0.00 0.00 0.00; N 0.81 -0.46 -1.40; N -1.38 0.47 -0.93; O(X) -0.11 -0.45 1.76; N 0.67 1.63 0.50; F(Y) -0.61 -1.79 0.18; H(H) -0.59 -1.35 1.47; Si -0.58 -0.06 -2.33; O 2.42 -0.78 1.07; Si 1.37 -0.85 2.36; Si -2.76 1.03 -0.23; Si -0.53 2.63 1.24; O 2.16 0.34 3.13; O -2.84 -2.57 -0.92; O -1.19 0.92 3.70; N 1.41 -2.35 3.12; N -2.02 -1.84 3.40; O -1.89 -3.92 1.24; Si -2.73 -3.15 2.42", "rates": {"25 °C": {"log10_prefactor_per_s": 13.4, "log10_rate_once_there_per_s": -17.7, "log10_rate_at_1_bar_per_s": -24.1, "its_range_over_the_methods": [-27.6, -24.1], "free_energy_of_reaction_eV": 1.69}, "400 °C": {"log10_prefactor_per_s": 13.1, "log10_rate_once_there_per_s": -0.7, "log10_rate_at_1_bar_per_s": -7.8, "its_range_over_the_methods": [-9.3, -7.8], "free_energy_of_reaction_eV": 2.29}, "900 °C": {"log10_prefactor_per_s": 13.0, "log10_rate_once_there_per_s": 5.1, "log10_rate_at_1_bar_per_s": -2.1, "its_range_over_the_methods": [-3.0, -2.1], "free_energy_of_reaction_eV": 3.06}}}}, {"cell": 3, "atoms_M_and_X": [92, 62], "chosen_for": "low products", "outcome": "By the potential, the molecule splits at another bond first, so only these products are given, as DFT relaxed them from the potential's.", "over_the_free_gas_and_the_bare_film_eV": {"products": {"r²SCAN+rVV10": -1.38, "r²SCAN": -1.19, "rev-vdW-DF2": -1.1, "PBE0-D3(BJ)": -1.26}}, "r²SCAN+rVV10": {"zero-point_energies_to_add_eV": {"products": 0.12}, "bare_film": {"M's_neighbours_Å": "O 1.61, O 1.66, O 1.68, N 1.70", "X's_neighbours_Å": "Si 1.67, Si 1.68", "angles_at_X_from_M_degrees": [89], "distances_Å": {"M–X": 1.68}, "Bader_charges": {"M": 3.18, "X": -1.63}, "gap_at_Γ_eV": {"r²SCAN+rVV10": 3.21, "PBE0-D3(BJ)": 4.96}}, "products": {"distances_Å": {"M–X": 3.65, "M–Y": 1.6, "Y–H": 4.36, "X–H": 0.97}, "Bader_charges": {"M": 3.22, "X": -1.51, "Y": -0.87, "H": 0.67}, "Y's_neighbours_Å": "Si 1.60", "other_bonds_changed": {"made": {"O(X)–Si": 1}}, "gap_at_Γ_eV": {"r²SCAN+rVV10": 3.23, "PBE0-D3(BJ)": 4.98}}, "atoms_about_M_in_the_products_Å": "Si(M) 0.00 0.00 0.00; F(Y) 0.23 -1.08 -1.16; O 1.15 1.11 -0.07; O -1.30 0.80 -0.51; N 0.36 -0.95 1.33; Si -0.97 1.76 -1.82; Si 1.65 -2.01 0.79; Si 2.70 1.52 -0.18; N 2.94 -1.27 -0.14; N -0.20 0.98 -3.13; N 0.84 -3.39 0.03; O(X) 3.17 0.82 -1.61; N 1.96 -0.89 -3.17; Si 3.14 -1.19 -1.97; N 3.80 1.02 1.03; N 2.58 3.19 -0.49; Si 0.07 -3.93 -1.40; N -0.09 -3.05 -2.87; O 1.84 2.84 -2.93; H(H) 3.72 1.31 -2.24; N 4.64 -0.77 -2.77; Si 6.01 -0.34 -1.81; O 3.94 2.32 -4.46; O 6.21 1.30 -1.67", "rates": {"25 °C": {"free_energy_of_reaction_eV": -0.84}, "400 °C": {"free_energy_of_reaction_eV": -0.26}, "900 °C": {"free_energy_of_reaction_eV": 0.48}}}}], "run_times": ["r²SCAN+rVV10 relaxation of the film alone, in VASP, 3 runs (110 atoms): 224 to 251 s each on 16 vCPUs (AMD EPYC, Intel Xeon).", "a search for the reaction's paths with the learned potential PET-MAD and D3(BJ), 3 runs (112 atoms): 2,854 to 3,442 s each on 8 vCPUs (Intel Xeon).", "r²SCAN+rVV10 search for the saddle and its two sides, in VASP, with the learned potential PET-MAD choosing the steps, 6 runs (112 atoms): 689 to 2,606 s each on 16 vCPUs (AMD EPYC, Intel Xeon).", "r²SCAN+rVV10 relaxation of the products, in VASP, with the learned potential PET-MAD choosing the steps, 7 runs (112 atoms): 151 to 238 s each on 16 vCPUs (AMD EPYC).", "single points in r²SCAN+rVV10, then rev-vdW-DF2, then r²SCAN, then PBE0-D3(BJ), in VASP, 21 runs (2 to 112 atoms): 238 to 1,472 s each on 16 vCPUs (AMD EPYC, Intel Xeon).", "r²SCAN+rVV10 vibrations of the reacting atoms, by finite differences, in VASP, 24 runs (110 to 112 atoms): 441 to 1,376 s each on 16 vCPUs (AMD EPYC, Intel Xeon).", "r²SCAN+rVV10 single points with no spin, opposed spins and as a triplet, in VASP, 12 runs (112 atoms): 329 to 526 s each on 16 vCPUs (AMD EPYC, Intel Xeon).", "r²SCAN+rVV10 relaxation of the film once the gas is taken out, in VASP, with the learned potential PET-MAD choosing the steps, 7 runs (110 atoms): 133 to 304 s each on 16 vCPUs (AMD EPYC, Intel Xeon).", "r²SCAN+rVV10 relaxation and vibrations of the free gas, in VASP (2 atoms): 341 s on 16 vCPUs (Intel Xeon)."]}